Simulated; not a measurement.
{"formula": "BaMg5Bi4", "space_group": "P-3m1", "property": "point defect", "of": {"defect": "O on Bi's site", "site": ["Bi", "2d", "1/3", "2/3", 0.3962]}, "method": {"name": "HSE06 supercell at one k-point, with the atoms held where r²SCAN+rVV10 left them after a search in PBEsol, and corrected for its size", "program": "VASP 6.6.1, with our DFT code for the band gap and the permittivities, and pydefect 0.10.1 for the correction"}, "notes": ["Charges from +1 to −1 were calculated, in a supercell of 60 atoms whose images lie 9.5 Å apart. There, at one mean-value k-point, away from Γ, VASP relaxed 13 defect structures with PBEsol, and then, with r²SCAN+rVV10, the best at each charge that the defect held. A relaxation stops, often at its first step in the second functional, once it is predicted to gain under 4 meV more in the first or 8 meV in the second, and that gain is counted. One that runs out of steps may have up to 50 meV left. The size correction (after Kumagai and Oba) uses a static permittivity of 23 to 24 by axis. Of two sites it is on the one that is lowest at a charge of +1, by 0.77 eV in PBEsol. Its other charges were started only there, and on another site its levels may differ.", "Only the nearest neighbours are listed, so longer bonds may be left out.", "The remaining notes are on the crystal's structure and ground state.", "Without spin–orbit coupling, the gap in r²SCAN+rVV10 of a compound of Pb, Bi or Po can be far wider than the real one, as it is in PbTe and Bi₂Te₃.", "With spin–orbit coupling a gap in r²SCAN+rVV10 is usually too narrow, so it needn't be nearer the real one than the gap without."], "caution": "Some of these results are doubtful; see the notes after them.", "values": {"host_band_gap_eV": 0.59, "stable_charges": [1, 0, -1], "transition_levels": [{"charges": "+1/0", "above_valence_band_eV": 0.48, "below_conduction_band_eV": 0.11}, {"charges": "0/-1", "above_valence_band_eV": 0.53, "below_conduction_band_eV": 0.06}]}, "structure": {"cell": {"a": 4.756, "c": 15.643}, "sites": [["Ba", "1a", 0, 0, 0], ["Mg", "1b", 0, 0, 0.5], ["Mg", "2d", "1/3", "2/3", 0.2048], ["Mg", "2d", "1/3", "2/3", 0.67], ["Bi", "2d", "1/3", "2/3", 0.3962], ["Bi", "2d", "1/3", "2/3", 0.8581]], "relaxed_in": "r²SCAN+rVV10", "starting_structure": "a calculated one, made by putting other elements into a structure from the Materials Project or the Crystallography Open Database and relaxing it with the learned potential PET-OMat"}, "ground_state": {"method": "r²SCAN+rVV10", "program": "our DFT code", "energy_above_hull_meV_per_atom": 7, "magnetic_order": "none"}, "notes_on_the_results": {"notes": ["VASP then ran HSE06 on three of the defect's structures and on the perfect cell, with the atoms held. Those are the states that were stable in r²SCAN or might become so, and the hybrid hasn't tested any other charge. The valence-band top is the perfect cell's highest level, moved by r²SCAN's step from its k-point to the true top, and the gap of 0.6 eV is HSE06's by our DFT code. Spin–orbit coupling is left out, and may narrow that gap by up to about 1 eV.", "As the Fermi level rises through the gap, the defect's charge goes from +1 to 0, then −1. (+1/0) lies 0.48 eV above the valence-band top and 0.11 eV below the conduction-band bottom. (0/−1) lies 0.53 eV above the valence-band top and 0.06 eV below the conduction-band bottom.", "Counting from the valence-band top, the study from r²SCAN+rVV10's energies, in the same gap, has (+1/0) at 0.47 eV; (0/−1) at 0.59 eV.", "At a charge of +1, it has 4 Mg at 2.03 to 2.06 Å, where Bi had 7 Mg at 2.93 to 3.19 Å (of which 3 Mg are now 4.30 to 4.35 Å away), and lies 1.2 Å off the site, and 3 Mg atoms have moved 0.7 Å towards the defect's site. At a charge of 0, with one unpaired electron and 53% of the atoms' spin on three Mg, one O and four Bi, it has 4 Mg at 2.00 to 2.04 Å, where Bi had 7 Mg at 2.93 to 3.19 Å (of which 3 Mg are now 4.17 to 4.32 Å away), and lies 1.2 Å off the site, and 3 Mg atoms have moved 0.7 to 0.8 Å towards the defect's site. At a charge of −1, it has 4 Mg at 1.98 to 2.01 Å, where Bi had 7 Mg at 2.93 to 3.19 Å (of which 3 Mg are now 3.94 to 4.34 Å away), and lies 1.3 Å off the site, and 2 Mg atoms have moved 0.9 to 1.0 Å towards the defect's site.", "The charge 0 is stable by only 0.03 eV, which is within this method's error, so it may not be stable at all. The level (0/−1) lies so near the conduction-band bottom that the charge −1 may not be stable."], "on_the_method": {"known_error": "Twenty donors' levels were 0.13 eV from measured ones on average, but the eight deeper than 0.1 eV were 0.3 off and the worst 1.2."}}, "run_times": {"this_property": ["Our DFT code, r²SCAN single point, 2 runs (10 atoms): 6 s (36 k-points) and 8 s (144 k-points) on 4 vCPUs (AMD EPYC).", "Our DFT code, r²SCAN single point with band energies (10 atoms, 98 k-points, bands at 76 k-points): 11 s on 16 vCPUs (AMD EPYC).", "Our DFT code, r²SCAN single point with band energies, 3 runs (10 atoms, 98 k-points): from 8 s (bands at 5 k-points) to 12 s (bands at 26 k-points) on 4 vCPUs (AMD EPYC), summing to 31 s.", "Our DFT code, HSE06 single point with band energies (10 atoms, 72 k-points, bands at 1 k-point): 69 s on 16 vCPUs (AMD EPYC).", "Our DFT code, r²SCAN single point with band energies (10 atoms, 72 k-points, bands at 4 k-points): 5 s on 4 vCPUs (AMD EPYC).", "Our DFT code, r²SCAN DFPT Γ-point phonons, permittivity and Born charges with their ground state (10 atoms, 144 k-points, 1,125-point k-mesh for the density and further k-points of its own for the field's response): 2.6 min on 16 vCPUs (AMD EPYC).", "pydefect, finite-size charge corrections, 15 runs: 2 to 3 s each on 4 vCPUs, summing to 31 s.", "Its runs, timed or not, include those on the perfect crystal, and the semilocal search for the defect's structures."]}}